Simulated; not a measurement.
{"formula": "SnTaV2O8", "space_group": "Cmmm", "property": "plasma frequency and Fermi velocity", "method": {"name": "r²SCAN+U (U = 1 eV on V)", "program": "The DFT code and BoltzTraP2 26.3.1", "known_error": "In our tests on 28 metals, its plasma frequencies missed the measured ones by 13% in the median and were mostly too high, most of all in the magnets Fe and FeSn, at 1.7 and 2.6 times the measured."}, "notes": ["BoltzTraP2 interpolated the bands from 665 irreducible k-points. The sums over the Fermi surface are at 300 K, without spin–orbit coupling. The plasma frequency is Drude's, unscreened. All electrons are taken to have one mean free path λ, which isn't calculated. Correlations that make electrons heavier are left out.", "These figures depend on the U, and this method can leave a real Mott insulator metallic.", "These are the figures of the magnetic order that is given, and can change much with that order.", "The remaining notes are on the crystal's structure and ground state.", "r²SCAN+U can choose the wrong magnetic order, or give one to a crystal that really has none."], "caution": "Some of these results are doubtful; see the notes after them.", "values": {"plasma_frequency_eV": 0.72, "rms_fermi_velocity_1e5_m_per_s": 1.4, "resistivity_times_mean_free_path_1e-16_ohm_m2": 142, "lowest_plasma_frequency_eV": 0.52, "highest_plasma_frequency_eV": 0.99, "resistivity_times_mean_free_path_along_best_axis_1e-16_ohm_m2": 79.4, "resistivity_times_mean_free_path_along_worst_axis_1e-16_ohm_m2": 237, "spin_polarisation_of_current_percent": 100}, "structure": {"cell": {"a": 6.481, "b": 6.553, "c": 6.221}, "sites": [["Sn", "2a", 0, 0, 0], ["Ta", "2d", 0, 0, 0.5], ["V", "4l", 0, 0.5, 0.2495], ["O", "4g", 0.3128, 0, 0], ["O", "4h", 0.3048, 0, 0.5], ["O", "8n", 0, 0.2011, 0.2598]], "relaxed_in": "r²SCAN+U (U = 1 eV on V)", "starting_structure": "a calculated one from the Alexandria database"}, "ground_state": {"method": "r²SCAN+U", "program": "dft", "energy_above_hull_meV_per_atom": 49, "magnetic_order": "ferromagnetic"}, "notes_on_the_results": {"notes": ["The plasma frequency is 0.99 eV along c, 0.56 along b and 0.52 along a, with a root mean square of 0.72.", "The resistivity times λ is 79.4 × 10⁻¹⁶ Ω m² along c, 231 along b and 237 along a, with a harmonic mean of 142.", "The mean plasma frequency is 0.72 eV for the majority spin and 0.00 eV for the minority spin, which add in squares. In these sums the two spins have 0.11 and 0.00 states per eV and atom. With one relaxation time, the current's spin polarisation is 100%, in favour of the majority spin.", "In this method it has few carriers, whose number rests on a slight overlap of the bands, so these figures are only rough.", "The remaining notes are on the crystal's structure and ground state.", "The crystal comes out as a metal with its U, which suits insulators: a U favours moments, and an order of charges or orbitals that would open a gap can be missed."]}, "run_times": {"this_property": ["r²SCAN+U single point with band energies, 5 runs (12 atoms, 768 k-points, spin-polarised): from 15 s (bands at 260 k-points) to 39 s (bands at 665 k-points) on 16 vCPUs (AMD EPYC), summing to 2.1 min.", "BoltzTraP2, band interpolation and Boltzmann transport, 3 runs (12 atoms, 3 bands): from 3 s (111 irreducible k-points) to 5 s (665 irreducible k-points) on 4 vCPUs (AMD EPYC), summing to 11 s.", "Together these used 34 vCPU-minutes."]}}